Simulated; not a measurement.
{"formula": "La2PdGa3Al4", "space_group": "P-4m2", "property": "optical response and colour of a metal", "method": {"name": "r²SCAN", "program": "dft", "known_error": "In our tests on 21 metals, its reflectance near 633 nm missed the measured one by 4 percentage points in the median, but by 19 to 28 in copper, TiN and AuAl₂, and in an earlier test by 38 in VN."}, "notes": ["The spectrum is that of independent particles, without local fields or spin–orbit coupling. The free electrons' damping isn't calculated, but taken as 0.1 eV. The transitions between bands are smeared by 0.1 eV, and their lifetimes, which would smooth peaks and dips, are left out.", "A reflectance is a flat surface's at normal incidence, and the colour is that of its mirror reflection in daylight. They and ε are means over polarisations. The film is free-standing and has that mean ε, and the sunlight is AM1.5G. The sphere is far smaller than the wavelength, and a value for a range is a mean over photon energy.", "r²SCAN misplaces the f levels of La, so the transitions from or to them are unreliable.", "The lowest plasmon is taken as the first energy at which ε₁ rises through zero with an ε₂ under 2, or under 5 if that zero is sharp. The strongest peak of energy loss can lie far higher. Over 8 eV ε₁ often grazes zero, so the plasmon can be many eV wide, and another zero could have counted. Its energy hasn't been tested against measurement."], "values": {"unscreened_plasma_energy_of_free_electrons_eV": 2.89, "least_unscreened_plasma_energy_over_polarisations_eV": 2.0, "polarisation_of_plasmon_and_onset": "across c", "lowest_plasmon_eV": 13.71, "interband_onset_eV": null, "reflectance_percent": {"450 nm": 55, "550 nm": 60, "633 nm": 61, "650 nm": 61}, "permittivity_at_633_nm": {"ε1": -2.3, "ε2": 28}, "interband_ε2": {"0.5 eV": 49, "0.75 eV": 49, "1 eV": 46, "1.25 eV": 40, "1.5 eV": 32, "2 eV": 27, "3 eV": 17, "5 eV": 7.5}, "plasmonic_quality_−ε1/ε2_at_633_nm": 0.08, "colour_CIELAB": {"L*": 82, "a*": -1, "b*": 4, "C*": 4}, "sunlight_absorbed_by_an_opaque_piece_percent": 39, "daylight_through_a_10_nm_film_percent": 17, "width_of_hyperbolic_range_eV": 0.0, "absorption_of_a_small_sphere_in_water_um2_per_um3": {"400 to 700 nm": 13, "700 to 1350 nm": 3.8}, "mean_interband_ε2_from_800_to_2500_nm": 44}, "structure": {"cell": {"a": 4.335, "c": 10.704}, "sites": [["La", "2g", 0, 0.5, 0.2475], ["Pd", "1a", 0, 0, 0], ["Ga", "1b", 0.5, 0.5, 0], ["Ga", "2g", 0, 0.5, 0.6398], ["Al", "1c", 0.5, 0.5, 0.5], ["Al", "1d", 0, 0, 0.5], ["Al", "2g", 0, 0.5, 0.878]], "relaxed_in": "r²SCAN", "starting_structure": "a calculated one from the Alexandria database"}, "ground_state": {"method": "r²SCAN", "program": "dft", "energy_above_hull_meV_per_atom": 58, "magnetic_order": "none"}, "notes_on_the_results": {"notes": ["The free electrons' plasma energy is 2.89 eV (3.2 across c and 2.0 along c). The plasmon is given for light polarised across c, where the crystal conducts best. That polarisation's ε₁ first rises through zero at 0.51 eV, but with an ε₂ of 58 that is too damped to count as a plasmon. The lowest zero that is sharp, or has little loss, is the plasmon at 13.71 eV.", "For light polarised across c, the ε₂ of the transitions between bands is already over 1 at 0.3 eV, the lowest energy that is looked at, so no onset is given. A clear window, in which it stays under 1 just above the plasmon, is looked for only where the plasmon lies under 5 eV.", "The absorption of a small sphere of it in water has no strong, clear peak between 0.5 and 5 eV, but rises to 70 μm² per μm³ by 5 eV. The sphere's plasmon needs ε₁ near −3.5 and a small ε₂.", "From 1.37 eV to 1.87 eV, ε₁ is negative for one polarisation and positive for another, and that is the widest of several such stretches. But to count as hyperbolic it has to be larger in size than ε₂ in both, and no such range is 0.05 eV wide. Within that stretch it comes nearest at 1.73 eV, where ε is 3.7 + 34i across c and −3.1 + 31i along c."]}, "run_times": {"this_property": ["r²SCAN single point with independent-particle optics (10 atoms, 294 k-points, 147-point k-mesh for the optics, 133 bands, k·p interpolation between the k-points): 71 s on 4 vCPUs (AMD EPYC)."]}}